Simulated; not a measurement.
{"formula": "Na2TiV2O6", "space_group": "C2/m", "property": "refractive index and optical absorption", "method": {"name": "r²SCAN+U by independent particles, moved to HSE06's gap, without excitons, local fields, phonons or spin–orbit coupling", "program": "dft", "known_error": "We have no test on magnets, and in our tests on 54 other crystals with direct gaps over 1.2 eV, it missed the refractive index measured below the gap by 3% on average."}, "notes": ["HSE06 can hold up moments and open a false gap in a compound that is really a metal, as many with one d electron or a mixed valence are.", "The onsets share the error of HSE06's gap. In our tests on seven magnetic oxides of Ti or V, HSE06's gap was 0.9 to 2.2 eV wider than the measured one.", "The remaining notes are on the crystal's structure and ground state.", "In our tests on oxides, the gap in r²SCAN with a U missed measured ones by 0.5 eV on average, and was about as often too wide as too narrow.", "r²SCAN+U can choose the wrong magnetic order, or give one to a crystal that really has none."], "caution": "Some of these results are doubtful; see the notes after them.", "values": {"refractive_index_at_long_wavelengths": 2.03, "electronic_permittivity": 4.14, "refractive_index_at_589_nm": 2.14, "refractive_index_at_589_nm_by_polarisation": {"nearly perpendicular to the ab plane": 1.86, "at 7° from a": 2.16, "along b": 2.36}, "birefringence_at_long_wavelengths": 0.359, "birefringence_at_589_nm": 0.499, "abbe_number": null, "onset_of_direct_absorption_at_1_per_μm_eV": 2.68, "onset_above_band_gap_eV": 0.28, "onset_of_direct_absorption_at_10_per_μm_eV": 2.9, "direct_absorption_at_589_nm_per_μm": 0, "efficiency_of_an_ideal_solar_cell_0.5_μm_thick_by_direct_absorption_percent": 8.9}, "structure": {"cell": {"a": 5.207, "b": 8.849, "c": 5.748, "beta": 108.15}, "sites": [["Na", "4g", 0, 0.1706, 0], ["Ti", "2c", 0, 0, 0.5], ["V", "4h", 0, 0.3347, 0.5], ["O", "4i", 0.2587, 0, 0.3098], ["O", "8j", 0.2195, 0.1663, 0.6924]], "relaxed_in": "r²SCAN+U (U = 1.4 eV on Ti and 1 eV on V)", "starting_structure": "a calculated one from the Alexandria database"}, "ground_state": {"method": "r²SCAN+U", "program": "dft", "energy_above_hull_meV_per_atom": 6, "magnetic_order": "antiferromagnetic"}, "notes_on_the_results": {"notes": ["Every transition is moved up by 1.34 eV, which makes the least direct gap 2.41 eV, as in HSE06. That is also its band gap.", "The transition across r²SCAN+U's least direct gap is forbidden or nearly so: its Kane energy 2|p|²/m is under 0.01 eV. No transition at that point up to 3.0 eV higher has a mean Kane energy of 1 eV.", "Some polarisation reaches 1 per μm at 2.66 eV, and at 3.45 eV all of them do, a spread of 0.79 eV. The first polarisation lies along b and the last nearly perpendicular to the ab plane, 90° apart.", "Up to 9 eV, the mean ε₂, smoothed by 0.1 eV, has peaks of 1.6 at 3.0 eV, 2.2 at 3.5 eV, 3.4 at 6.6 eV and 7.9 at 8.7 eV.", "The mean index rises by 0.1490 from 656 to 486 nm, for an Abbe number of 7.7, which doesn't count, since the crystal absorbs at or near those wavelengths.", "Sunlight (AM1.5G) offers 7.4 mA/cm² above the band gap of 2.41 eV, of which a film 500 nm thick on a mirror, with no reflection at its front, absorbs 4.6. With only the radiative loss of a perfect absorber with that gap, a film's efficiency would be 8.9%. That is as uncertain as the absorption near the edge.", "The shift exceeds the gap that it corrects, so the strength of the absorption near the edge is uncertain. Where that absorption is strong, the index is uncertain too, even at long wavelengths. In a magnet one shift for all transitions is crude, and those within an ion's own shell, which colour many such crystals, are missing."]}, "run_times": {"this_property": ["HSE06 single point with band energies (22 atoms, 36 k-points, bands at 5 k-points, spin-polarised): 32 s on 16 vCPUs (AMD EPYC).", "r²SCAN+U single point with independent-particle optics (22 atoms, 180 k-points, 45-point k-mesh for the optics, 181 bands, k·p interpolation between the k-points, spin-polarised): 32 s on 16 vCPUs (AMD EPYC).", "r²SCAN+U single point with independent-particle optics (22 atoms, 180 k-points, 1 k-point for the optics, 58 empty bands, spin-polarised): 36 s on 16 vCPUs (Intel Xeon).", "Together these used 27 vCPU-minutes."]}}